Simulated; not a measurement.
{"formula": "Ba2Mg15Zn2", "space_group": "R-3m", "property": "electric field gradients and quadrupole couplings", "method": {"name": "r²SCAN", "program": "dft", "known_error": "In our tests on 74 crystals, 83 quadrupole couplings of various elements lay typically 10% from the measured ones, and within 25% four times in five, though small ones can be far off."}, "notes": ["The gradients are for atoms at rest. Vzz is the tensor's principal value of largest size. A coupling is the size of eQVzz/h, for the isotope's tabulated quadrupole moment Q (Stone, IAEA, INDC(NDS)-0833, 2021). A site's number counts its element's sites in the structure's order."], "caution": "Some of these results are doubtful; see the notes after them.", "structure": {"cell": {"a": 10.467, "c": 15.342}, "sites": [["Ba", "6c", 0, 0, 0.3338], ["Mg", "9d", 0.5, 0, 0.5], ["Mg", "18f", 0.2874, 0, 0], ["Mg", "18h", 0.1647, 0.8353, 0.1791], ["Zn", "6c", 0, 0, 0.0888]], "relaxed_in": "r²SCAN", "starting_structure": "a calculated one from the Alexandria database"}, "values": {"sites": {"Ba": {"Vzz_1e21_V_per_m2": -0.37, "asymmetry": 0.0, "isotope": "137Ba", "quadrupole_coupling_size_MHz": 2.12, "highest_NQR_line_MHz": 1.06}, "Mg1": {"Vzz_1e21_V_per_m2": -0.64, "asymmetry": 0.9, "isotope": "25Mg", "quadrupole_coupling_size_MHz": 3.09, "highest_NQR_line_MHz": 0.831}, "Mg2": {"Vzz_1e21_V_per_m2": 0.89, "asymmetry": 0.66, "isotope": "25Mg", "quadrupole_coupling_size_MHz": 4.26, "highest_NQR_line_MHz": 1.19}, "Mg3": {"Vzz_1e21_V_per_m2": -0.68, "asymmetry": 1.0, "isotope": "25Mg", "quadrupole_coupling_size_MHz": 3.28, "highest_NQR_line_MHz": 0.867}, "Zn": {"Vzz_1e21_V_per_m2": -1.45, "asymmetry": 0.0, "Vzz_axis": "along c (towards a neighbouring Zn)", "isotope": "67Zn", "quadrupole_coupling_size_MHz": 4.26, "highest_NQR_line_MHz": 1.28}}}, "ground_state": {"method": "r²SCAN", "program": "dft", "energy_above_hull_meV_per_atom": 60, "magnetic_order": "none"}, "notes_on_the_results": {"notes": ["At Ba, Mg1, Mg2 and Mg3, a coarser mesh of k-points may change the gradient by up to a quarter, or by 0.04 × 10²¹ V/m² where it is small.", "Where the asymmetry is near 1, Vzz's sign and axis say little."]}, "run_times": {"this_property": ["r²SCAN single point with electric field gradients, 2 runs (19 atoms): 10 s (200 k-points) and 34 s (500 k-points) on 16 vCPUs."]}}